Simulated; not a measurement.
{"formula": "Cs3AsSe4", "space_group": "Pnma", "property": "refractive index and optical absorption", "method": {"name": "r²SCAN+rVV10 by independent particles, moved to HSE06's gap, without excitons, local fields, phonons or spin–orbit coupling", "program": "dft", "known_error": "In our tests on 54 crystals with direct gaps over 1.2 eV, it missed the refractive index measured below the gap by 3% on average, while Abbe numbers were about a quarter too high, and absorption near the edge was often only half the measured."}, "notes": ["The onsets share the error of HSE06's gap. In our tests on 150 semiconductors to which it gave 1 to 4 eV, HSE06 missed the measured gap by 0.3 eV on average, and was up to about 1 eV too narrow in ionic ones.", "The remaining notes are on the crystal's structure and ground state.", "The gap in r²SCAN+rVV10 is typically 20 to 30% too narrow, by our tests."], "structure": {"cell": {"a": 9.973, "b": 11.903, "c": 10.132}, "sites": [["Cs", "4c", 0.1548, 0.25, 0.0959], ["Cs", "8d", 0.0389, 0.5391, 0.3018], ["As", "4c", 0.2277, 0.25, 0.5263], ["Se", "4c", 0.0143, 0.25, 0.4308], ["Se", "4c", 0.2088, 0.25, 0.7544], ["Se", "8d", 0.1606, 0.5878, 0.962]], "relaxed_in": "r²SCAN+rVV10", "starting_structure": "a calculated one from the Materials Project"}, "values": {"refractive_index_at_long_wavelengths": 2.1, "electronic_permittivity": 4.41, "refractive_index_at_589_nm": 2.25, "refractive_index_at_589_nm_by_polarisation": {"along a": 2.27, "along b": 2.26, "along c": 2.22}, "birefringence_at_long_wavelengths": 0.021, "birefringence_at_589_nm": 0.05, "abbe_number": null, "onset_of_direct_absorption_at_1_per_μm_eV": 2.65, "onset_above_band_gap_eV": 0.19, "onset_of_direct_absorption_at_10_per_μm_eV": 2.8, "direct_absorption_at_589_nm_per_μm": 0, "efficiency_of_an_ideal_solar_cell_0.5_μm_thick_by_direct_absorption_percent": 9.3}, "ground_state": {"method": "r²SCAN+rVV10", "program": "dft", "energy_above_hull_meV_per_atom": 0, "magnetic_order": "none"}, "notes_on_the_results": {"notes": ["Every transition is moved up by 0.67 eV, which makes the least direct gap 2.46 eV, as in HSE06. That is also its band gap.", "The transition across r²SCAN+rVV10's least direct gap, at Γ, is weak: its Kane energy 2|p|²/m is 0.01 eV, as a mean over polarisations (0.00 along a, 0.03 along b and 0.00 along c). The first transition at that point whose mean Kane energy is 1 eV or more lies 0.62 eV higher.", "The polarisations' onsets lie close together: their spread, from where one reaches 1 per μm to where all do, is 0.04 eV.", "Up to 9 eV, the mean ε₂, smoothed by 0.1 eV, has peaks of 2.6 at 3.2 eV, 5.1 at 5.3 eV, 7.6 at 6.4 eV and 6.3 at 8.3 eV.", "The mean index rises by 0.2167 from 656 to 486 nm, for an Abbe number of 5.8, which doesn't count, since the crystal absorbs at or near those wavelengths.", "Sunlight (AM1.5G) offers 6.7 mA/cm² above the band gap of 2.46 eV, of which a film 500 nm thick on a mirror, with no reflection at its front, absorbs 4.7. With only the radiative loss of a perfect absorber with that gap, a film's efficiency would be 9.3%."]}, "run_times": {"this_property": ["HSE06 single point with band energies (32 atoms, 4 k-points, bands at 5 k-points): 38 s on 32 vCPUs (AMD EPYC).", "r²SCAN+rVV10 single point with independent-particle optics (32 atoms, 3×3×3 k-mesh, 413 bands, k·p interpolation between the k-points): 82 s on 16 vCPUs (AMD EPYC).", "r²SCAN+rVV10 single point with independent-particle optics (32 atoms, 3×3×3 k-mesh, 1 k-point for the optics, 67 empty bands): 52 s on 16 vCPUs (AMD EPYC).", "Together these used 56 vCPU-minutes."]}}